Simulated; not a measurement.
{"fragment": "F2", "formula": "F2", "face": "C49-TiSi₂(021)", "about": "Part of a network of reactions for the thermal atomic layer deposition of TiSi2 on itself. The slab was cut from the crystal at rev-vdW-DF2's lattice (a = 3.537, b = 13.585, c = 3.572 Å), and is 8.6 Å thick, with its lowest 56% of atoms held and Si outermost. In rev-vdW-DF2 it had the lowest surface energy, by only 0.1%, of 34 endings of 9 low-index faces that aren't polar, each in its smallest cell, at chemical potentials midway between those of the film's equilibria with its two neighbouring solids. In rev-vdW-DF2's tests of this slab with Cl, CO and an adatom, a finer k-mesh than the energies' moved an energy of adsorption by up to 0.010 eV (0.7%), a wider cell (where the site was the same) by 0.01 eV (0.8%), and more held layers by 0.04 eV (3.3%), where the percentages are of those energies' mean size. By rev-vdW-DF2's static energies this ending would take up more Si even at the film's Si-poor limit, so a lone fragment here binds to a face that would probably be partly covered. The solid TiSi2 of a cycle's reactions is the usual form, against which this one's static energy is -0.015 eV an atom in rev-vdW-DF2. The film is taken to be this form of the crystal, though it may grow in another, or be amorphous.", "method": "Plane-wave PAW DFT. rev-vdW-DF2 made the structures and vibrations, from starts that learned potentials proposed, and r²SCAN+rVV10, optB88-vdW and RPBE are single points on those structures. optB88-vdW is close kin to rev-vdW-DF2, so their agreement shows little, and RPBE has no dispersion, so it binds large fragments too weakly. A star marks what is adsorbed. Each fragment is alone in its cell on a clean face, where a film that grows is crowded and rough. Energies are electronic, with no zero-point energy unless they say so. The slab is Ti30Si60, with its lowest 50 atoms held, in a cell of 1.36 nm² by 25 Å, with a dipole correction. Its k-mesh is 2×2 shifted for structures and 3×3 for energies, which are extrapolated from a Gaussian smearing of 0.2 eV. Each energy had a search for lower electronic states. rev-vdW-DF2's also tested for a magnet, and the other methods have spin only where it found one. Free molecules and solids were relaxed in rev-vdW-DF2 too, in cells and meshes of their own, and each method has one cutoff for them and the slab. Atoms count as bonded within 1.22 times the sum of their covalent radii plus 0.1 Å, and hollows of different stacking aren't told apart. Wavenumbers are with the slab held still, so by the reduced mass the stretch of a bond to one of its atoms is too low, by up to about half where that atom is much the lighter.", "search": "The learned potential PET-MAD relaxed 40 starts, which were made by docking it at random sites. Another learned potential relaxed 48 more starts. DFT relaxed 3 of the proposed structures.", "known_errors": ["Against 9 binding energies of H, O and small molecules on Ru, Rh and Ir, derived from measurements, the mean absolute error was 0.33 eV (29% of the mean size) in rev-vdW-DF2, 0.49 (43%) in r²SCAN+rVV10, 0.33 (29%) in optB88-vdW and 0.29 (25%) in RPBE. In rev-vdW-DF2, all of them were too strong. RPBE's error is mostly that of NH₃ and two alkanes, which it binds too weakly or not at all. In rev-vdW-DF2, 7 differences between them of over 0.2 eV (0.61 on average) were 25% off, and 100% had the right sign. So rev-vdW-DF2 missed our pass mark (0.2 eV and 25%, with differences under 50% off and 85% right in sign). Trends between faces are barely tested. No measured case had a halogen, a precursor or a large ligand, or was on Mo or a compound.", "A random 75 early fragments were searched again, about three times as hard and from another seed. In rev-vdW-DF2 that found a state over 0.1 eV lower (3% of a mean formation energy) in 6 of them, by at most 0.8 eV. The larger ones among them had had about 50 to 65 starts on PET-MAD, where later ones have 112."], "first_starts_that_became_something_else_on_PET-MAD": {"2 F*": 39}, "outcome": "No minimum was found in which it stays whole. In rev-vdW-DF2 the lowest of its starts relaxed to 2 F*.", "run_times": ["a search for a fragment's poses with the learned potential PET-MAD (92 atoms): 179 s on 16 vCPUs (AMD EPYC).", "relaxations with a learned potential, and not DFT (92 atoms): 8 s on one shared H100.", "rev-vdW-DF2 relaxation of a slab, 4 runs (90 to 92 atoms): 52 to 391 s each on 16 vCPUs (AMD EPYC, Intel Xeon).", "rev-vdW-DF2 single point on a slab, with a search for lower electronic states, 2 runs (90 atoms): 31 to 283 s each on 16 vCPUs (AMD EPYC, Intel Xeon).", "r²SCAN+rVV10 single point on a slab, with a search for lower electronic states (90 atoms): 119 s on 16 vCPUs (AMD EPYC).", "optB88-vdW single point on a slab, with a search for lower electronic states (90 atoms): 33 s on 16 vCPUs (AMD EPYC).", "RPBE single point on a slab, with a search for lower electronic states (90 atoms): 44 s on 16 vCPUs (AMD EPYC)."]}